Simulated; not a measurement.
{"formula": "Sr3NiIrO6", "space_group": "R-3c", "property": "refractive index and optical absorption", "method": {"name": "r²SCAN+U by independent particles, moved to HSE06's gap, without excitons, local fields, phonons or spin–orbit coupling", "program": "The DFT code (and the DFT code for the ground state's spin–orbit coupling)", "known_error": "We have no test on magnets, and in our tests on 54 other crystals with direct gaps over 1.2 eV, it missed the refractive index measured below the gap by 3% on average."}, "notes": ["Spin–orbit coupling, which is left out, may change the gap and this spectrum.", "The onsets share the error of HSE06's gap. In our tests on 44 magnetic insulators of 3d metals, HSE06 missed the measured gap, mostly an edge of absorption, by 0.7 eV on average, and was usually too wide.", "Coordinates of k are in the reciprocal axes of the conventional cell.", "The remaining notes are on the crystal's structure and ground state.", "The ground state's two gaps alone don't show whether spin–orbit coupling has inverted the bands.", "The magnetic orders were compared without spin–orbit coupling, which is strong on Ir, and can change which is lowest.", "r²SCAN+U can choose the wrong magnetic order, or give one to a crystal that really has none."], "caution": "Some of these results are doubtful; see the notes after them.", "values": {"refractive_index_at_long_wavelengths": 2.36, "electronic_permittivity": 5.65, "refractive_index_at_589_nm": 1.16, "refractive_index_at_589_nm_by_polarisation": {"across c": 1.53, "along c": 0.42}, "birefringence_at_long_wavelengths": 0.617, "birefringence_at_589_nm": 1.271, "abbe_number": null, "onset_of_direct_absorption_at_1_per_μm_eV": 1.49, "onset_above_band_gap_eV": 0.12, "onset_of_direct_absorption_at_10_per_μm_eV": 1.65, "direct_absorption_at_589_nm_per_μm": 21, "efficiency_of_an_ideal_solar_cell_0.5_μm_thick_by_direct_absorption_percent": 21.4}, "structure": {"cell": {"a": 9.587, "c": 11.201}, "sites": [["Sr", "18e", 0.3641, 0, 0.25], ["Ni", "6a", 0, 0, 0.25], ["Ir", "6b", 0, 0, 0], ["O", "36f", 0.0247, 0.1734, 0.3856]], "relaxed_in": "r²SCAN+U (U = 2.4 eV on Ni)", "starting_structure": "a calculated one from the Materials Project"}, "ground_state": {"method": "r²SCAN+U", "program": "The DFT code, and the DFT code for spin–orbit coupling, in r²SCAN's locally collinear form", "energy_above_hull_meV_per_atom": 10, "magnetic_order": "ferrimagnetic", "kind_of_order_is_decided_in_this_method": false}, "notes_on_the_results": {"notes": ["Every transition is moved up by 1.27 eV, which makes the least direct gap 1.46 eV, as in HSE06. The band gap in HSE06 is 1.36 eV, and without phonons nothing is absorbed between the two.", "The transition across r²SCAN+U's least direct gap, at the zone-boundary point k = (0.5, 0.5, 0), is forbidden or nearly so: its Kane energy 2|p|²/m is under 0.01 eV. No transition at that point up to 3.0 eV higher has a mean Kane energy of 1 eV.", "The polarisations' onsets lie close together: their spread, from where one reaches 1 per μm to where all do, is 0.05 eV.", "Up to 8 eV, the mean ε₂, smoothed, has 5 peaks, of which the lowest in energy and the most prominent are 9.6 at 1.8 eV, 1.6 at 3.8 eV, 1.9 at 5.3 eV and 5.5 at 7.1 eV.", "Light of 589 nm lies above the direct gap, so the index there is the real part of a complex one, which we haven't tested and which can change fast with the wavelength. The mean index doesn't rise from 656 nm to 486, where it is 2.42 and 1.80, so it has no Abbe number.", "The mean indices, the absorption, its onsets and the efficiency are from n and k averaged over the three principal polarisations, whose permittivities are the eigenvalues of the complex tensor. The electronic permittivity is the mean of those eigenvalues in the static limit, and so needn't be the mean index squared. At 589 nm the three polarisations have indices of 0.42, 1.37 and 1.69, and coefficients 4πk/λ of 52, 7.7 and 2.8 per μm. The calculated state has less symmetry than the space group, so the principal polarisations aren't those that the space group singles out, and this spectrum is that of one domain. A figure across c is from ε averaged over that plane. Where the polarisations differ much, a real film or powder can be far from their mean, depending on its grains' size and orientation. For the first polarisation, ε₁ is negative, and a flat face would reflect 79% of the light, so the coefficient says how fast light dies away inside the crystal, and not how much of a beam is absorbed. Strong transitions at lower photon energies push at least one polarisation's ε₁ near or below zero there. Local fields and those transitions' lifetimes would move and weaken that resonance, so the values at this wavelength are only rough.", "Sunlight (AM1.5G) offers 34.2 mA/cm² above the band gap of 1.36 eV, of which a film 500 nm thick on a mirror, with no reflection at its front, absorbs 22.0 by direct transitions. With only the radiative loss of a perfect absorber with that gap, a film's efficiency would be 21.4%. That is as uncertain as the absorption near the edge.", "At photon energies where a polarisation has a negative ε₁ and an ε₂ under 0.05, it reflects light and hardly absorbs it, so its k counts as zero in the absorption, the onsets and the efficiency.", "The shift exceeds the gap that it corrects, so the strength of the absorption near the edge is uncertain. Where that absorption is strong, the index is uncertain too, even at long wavelengths. In a magnet one shift for all transitions is crude, and those within an ion's own shell, which colour many such crystals, are missing. Its magnetic order, with its orbitals, has less symmetry than the given structure, and so adds to any difference between polarisations. Domains, or warmth, would average that part out. If p, d or f levels of Ir form a band edge, spin–orbit coupling mixes them, which can brighten a weak or forbidden transition, though not one that parity forbids.", "The order of its spins splits polarisations that the given structure makes alike, so the spread of the onsets is unsure, and the birefringence may owe something to that order.", "HSE06 can hold up moments and open a false gap in a compound of a 4d or 5d metal that is really a metal, as many ruthenates and molybdates are.", "The remaining notes are on the crystal's structure and ground state.", "A distortion to a lower symmetry strains the crystal by up to 1.0% and shifts atoms by up to 0.06 Å, which is averaged out in the structure that is given.", "The crystal has moments on Ir, which has no U, and in our tests on such compounds so narrow a gap in r²SCAN+U was typically a seventh of HSE06's.", "That build's U acts on slightly different orbitals, and its runs started from the ground state's moments, but not from its filling of the orbitals. The two runs' gaps are 0.38 eV with the coupling and 0.11 eV without it. The gap with the coupling is given as it stands, so its difference from the ground state's own gap includes the change of PAW data. With the coupling, single spins ended up to 77° from their starting order and axis, so its changes include that. The spins' common axis was held where it started, and another may be lower in energy.", "With spin–orbit coupling, Ir's spin density can point many ways within each atom, and r²SCAN has no unique form for that. The run with it takes the locally collinear form, which follows the spin's direction at each point. The gap and Ir's spin can depend strongly on that choice, and on the code. The projected form, which is the DFT code's default and takes only the spin along one axis, tends to give narrower gaps, and the multicollinear form wider ones. None is known to be the most accurate."]}, "run_times": {"this_property": ["HSE06 single point with band energies (22 atoms, 30 k-points, bands at 3 k-points, spin-polarised): 86 s on 16 vCPUs (AMD EPYC).", "r²SCAN+U single point with independent-particle optics, 2 runs (22 atoms, 128 k-points, spin-polarised): 72 s (1 k-point for the optics, 76 empty bands) and 23 min (115 empty bands) on 16 vCPUs (AMD EPYC).", "Together these used 6.8 vCPU-hours."]}}